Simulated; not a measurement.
{"formula": "Cs2Ac2ZrSe6", "space_group": "C2/m", "property": "point defect", "of": {"defect": "Tm on Ac's site"}, "method": {"name": "r²SCAN+rVV10 supercell at one k-point, searched from several starting structures in PBEsol, corrected for its size, and set against HSE06's band edges, with the 4f electrons of Tm held in the core, as many as Tm³⁺ has", "program": "VASP 6.6.1, with our DFT code for the band edges and the permittivity, and pydefect 0.10.1 for the correction", "known_error": "This sort of defect wasn't checked systematically, but donors' levels deeper than 0.1 eV were 0.4 eV from measured ones on average, and anion vacancies' 0.6 eV; any level at which the 4f shell of Tm gains or loses an electron is missing, and so is any charge that needs one, and localised holes were up to 0.8 eV too deep; formation energies were 0.5 eV off for Schottky and Frenkel pairs, nearly all in halides, and a like calculation of neutral oxygen vacancies was 0.8 eV off."}, "notes": ["Charges from +2 to −2 were calculated, in a supercell of 55 atoms whose images lie 12.9 Å apart. There, at one mean-value k-point, away from Γ, VASP relaxed 16 defect structures with PBEsol, and then, with r²SCAN+rVV10, the best at each charge that the defect held. A relaxation stops, often at its first step in the second functional, once it is predicted to gain under 4 meV more in the first or 8 meV in the second, and that gain is counted. One that runs out of steps may have up to 50 meV left. The size correction (after Kumagai and Oba) uses a static permittivity of 6.8 to 16.9 by axis.", "The 4f electrons of Tm are held in the core, so any band edge, level or trapping that they would bring is left out.", "The remaining notes are on the crystal's structure and ground state.", "The gap in r²SCAN+rVV10 is typically 20 to 30% too narrow, by our tests.", "With spin–orbit coupling a gap in r²SCAN+rVV10 is usually too narrow, so it needn't be nearer the real one than the gap without."], "caution": "Some of these results are doubtful; see the notes after them.", "structure": {"cell": {"a": 7.598, "b": 12.943, "c": 8.81, "beta": 107.26}, "sites": [["Cs", "4g", 0, 0.174, 0], ["Ac", "4h", 0, 0.334, 0.5], ["Zr", "2c", 0, 0, 0.5], ["Se", "4i", 0.2288, 0, 0.3124], ["Se", "8j", 0.2149, 0.149, 0.6884]], "relaxed_in": "r²SCAN+rVV10", "starting_structure": "a calculated one from the Alexandria database"}, "values": {"host_band_gap_eV": 2.68, "stable_charges": [2, 1, 0], "transition_levels": [{"charges": "+2/+1", "above_valence_band_eV": null, "below_conduction_band_eV": null}, {"charges": "+1/0", "above_valence_band_eV": 0.51, "below_conduction_band_eV": 2.17, "kind": "hole localised at the defect"}], "formation_energy_with_fermi_level_at_valence_band_top_eV": {"+2": -0.51, "+1": -0.45, "0": 0.06}, "formation_energy_with_fermi_level_in_mid_gap_eV": 0.06, "growth_for_these_energies": {"favours_the_defect": "most", "chemical_potentials_from_elements_at_0_K_eV": {"Tm": -5.0, "Ac": -5.29}, "in_equilibrium_with": ["the phases into which the crystal would decompose, in its place", "solid CsAcSe₂ from Alexandria", "solid CsTmSe₂ (structure by analogy)"]}, "unpaired_electrons_outside_4f_shells": {"+2": 0, "+1": 1, "0": 0}, "capture_of_a_carrier": {"charge_before": 1, "captures": "electron", "zero_phonon_line_eV": 2.17, "relaxation_energy_eV": 0.94, "mean_phonon_energy_meV": 18, "huang_rhys_factor": 53.0, "classical_barrier_to_nonradiative_capture_eV": 0.4, "emission_peak_if_radiative_eV": 1.23, "emission_width_at_300_K_eV": 0.53}}, "ground_state": {"method": "r²SCAN+rVV10", "program": "our DFT code", "energy_above_hull_meV_per_atom": 68, "magnetic_order": "none"}, "notes_on_the_results": {"notes": ["Aligned by the mean electrostatic potential, HSE06's valence-band top lies 0.27 eV below r²SCAN+rVV10's, and its conduction-band bottom 0.23 eV above r²SCAN+rVV10's, whose gap is 2.18 eV with the supercell's settings. These values leave out spin–orbit coupling, which narrows the ground state's gap by 0.14 eV. Unless it is said below, a deep level stays put while those edges move, so its depth changes by that edge's shift.", "The level (+2/+1) isn't settled, since if the localised hole comes out too deep, it comes out too near the valence band. The crossing (+2/0) doesn't depend on that, and lies 0.29 eV above the valence-band top. At the level (+1/0) the hole is localised on a pair of Se that were 3.68 Å apart. Its energy is taken from the orbital that it empties, in the distorted cell with that orbital filled, since r²SCAN would spread it out, and moves with the valence-band top from r²SCAN to HSE06.", "At a charge of 0, it has 6 Se at 2.86 to 2.90 Å, where Ac had 6 Se at 3.10 Å. At a charge of +2, it has 6 Se at 2.72 to 2.87 Å, where Ac had 6 Se at 3.10 Å, and lies 0.4 Å off the site, and 2 Se atoms have moved 0.8 Å towards the defect's site, and two Se have formed a bond of 2.43 Å. At a charge of +1 the defect has the localised hole. It is shared by two Se, which close from 3.68 to 3.13 Å and hold 39% of its orbital each.", "The competing phases have Tm only as trivalent, so a real phase with another valence could raise the defect's least cost. These energies put the crystal 68 meV per atom above its competing phases of other formulas, so it is taken as level with them, which narrows the chemical potentials' range or fixes them.", "At a charge of +1 the defect can capture an electron from the conduction-band bottom, which frees 2.17 eV. The atoms then move, by 6.3 amu^½ Å in mass-weighted distance, and give 0.94 eV to phonons, so the emission peaks at 1.23 eV. Of that relaxation, 0.20 eV is the correction for the cell's size, mostly for the ions' polarisation beyond it. The motion and its forces are only those within the cell. By the forces that set off that motion, the phonons' mean energy is 18 meV, and so the Huang–Rhys factor is 53. That makes the band 0.30 eV wide at half its height in the cold, and 0.53 eV at 300 K. The two states' parabolas cross 0.40 eV up, which is the classical barrier to capture without light. Any error in HSE06's gap passes into these energies. Stiff modes rule the phonons' mean energy, so the Huang–Rhys factor is a lower bound. This isn't the light of a transition within Tm's own d or f shells, which wasn't calculated. In our tests in GaN, this method's emission peaks were 0.15 to 0.9 eV too low.", "By this method a hole also traps itself in the perfect crystal, by 0.20 eV, so no more than the rest of its depth binds it to the defect.", "These numbers aren't settled, and are only for information. Counted from the valence-band top, the runs put the level (+2/+1) at 0.07 eV.", "With the Fermi level less than 0.45 eV above the valence-band top its energy is below zero, so it would form until it had pushed the Fermi level back. No growth is in equilibrium with so unstable a crystal. Its own atoms' chemical potentials are on average 0.07 eV higher than those that are used, and one element's may be many times that, which would shift the formation energies, but not the levels.", "The charge +1 is stable by only 0.22 eV, which is within this method's error, so it may not be stable at all. An electron that might trap itself beside it wasn't sought. This Tm has no valence electron left to give once the defect's charge is 0, so at +2 the further holes are on the host's atoms. Only the nearest neighbours are listed, so longer bonds may be left out. HSE06 often makes so wide a gap too narrow, by a few tenths of an eV or, in the widest, by over 2 eV, so levels may lie further from one edge or both than is given, and one just inside the true gap may be missed. The edges' error also passes into the formation energies of charged states, and of those with a shallow or localised carrier."]}, "run_times": {"this_property": ["Our DFT code, r²SCAN single point, 2 runs (11 atoms): 26 s (3×3×3 k-mesh) and 26 s (100 k-points) on 4 vCPUs.", "Our DFT code, r²SCAN single point with band energies (11 atoms, 3×3×3 k-mesh, bands at 77 k-points): 9 s on 16 vCPUs (AMD EPYC).", "Our DFT code, r²SCAN single point with band energies, 2 runs (11 atoms): 16 s (3×3×3 k-mesh, bands at 10 k-points) and 47 s (48 k-points, bands at 4 k-points) on 4 vCPUs.", "Our DFT code, HSE06 single point with band energies (11 atoms, 3×3×3 k-mesh, bands at 3 k-points): 99 s on 32 vCPUs (AMD EPYC).", "Our DFT code, r²SCAN DFPT Γ-point phonons, permittivity and Born charges with their ground state (11 atoms, 45 k-points, 144-point k-mesh for the field's response in a reduced basis): 19 min on 16 vCPUs (Intel Xeon).", "pydefect, finite-size charge corrections, 19 runs: 2 to 4 s each on 4 vCPUs, summing to 48 s.", "Its runs, timed or not, include those on the perfect crystal, and any on an element, but not those behind its hull of competing phases."]}}